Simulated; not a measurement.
{"material": "amorphous Si₁O₀.₈N₀.₈ on GaP", "family": "amorphous insulators on silicon, germanium and other cubic channels", "design": {"channel": "GaP", "host": "Si", "guest": null, "share": 0.5, "nitrogen": 0.5}, "what": "one periodic stack of amorphous Si₁O₀.₈N₀.₈ and GaP(001), with two interfaces", "formula": "Ga48N50O49P40Si56", "method": "A stack is periodic, with two abrupt interfaces on GaP(001), and has no native oxide, interlayer, hydrogen or fixed charge. Both of the channel's faces end in Ga. The insulator has just enough extra anions to take the electrons of the faces' cut bonds. The insulator was melted and quenched between the faces by the learned potential PET-MAD, with every mass set to 25 u, under restraints that keep the channel whole, its back bonds free of anions, the anions apart and the film unpolarised. Then r²SCAN relaxed it for up to about eight steps at one k-point, with the channel's inner planes held, and lined up the two sides by the potentials at their atoms. The insulator's edges are medians over 5 cells of the glass alone, which PET-MAD quenched and r²SCAN relaxed. They are from PBE0 with 1/ε∞ of exact exchange, in one snapshot of PET-MAD's zero-point and 300 K vibrations. The channel's edges are HSE06's at r²SCAN's lattice, with the valence edge raised as spin–orbit coupling raises r²SCAN's. The code is our DFT code, but for the channel's lattice and spin–orbit shift and the glass's ε∞, which are VASP's.", "check_against_measurements": {"summary": "This method failed its check, against internal photoemission from one group on 12 channels and photoemission from seven groups on silicon. Between channels, a change in the insulator's conduction edge over the channel's valence edge was 0.68 eV off (root mean square), where 0.5 was allowed and predicting no change gives 0.70. A change of insulator was 0.69 eV off for electrons, against 0.64, and 0.87 for holes, against 0.92. Without silica, both were about twice as far off as predicting no change. Against internal photoemission, the conduction edges of insulators other than silica lay 0.5 eV too low on silicon, on average, and 0.5 eV too high on germanium. Barriers for holes were 0.7 eV too high on average, and Al₂O₃'s and HfO₂'s on silicon 0.9 to 2.3 eV too high. Nine of the alloy channels weren't compared, SiGe among them. The channel's gap, which the barrier for electrons subtracts, is unchecked, as are the density, the permittivity and the bonds.", "properties": {}}, "caveats": ["The potential feels no long-range field, and it sets where the ions near the interface end up, and so the interface's dipole. Melting eight pairs again in r²SCAN moved their mean barriers by up to 0.7 eV, and the standard errors leave that out.", "A stack has a gap if r²SCAN gives it over 0.3 eV at its one k-point. The others are averaged in, and the mean is unsound if they are the majority.", "By our own rule, a cell is partly crystallised if its cations' strongest Bragg peak is over half a perfect crystal's. Glassy ones have 0.15 to 0.4 of it, and some lie between.", "The hybrid's gaps of these glasses can miss those of real films by about 2 eV either way. Silica's is 9.9 eV against a measured 8.9 (Afanas'ev and Stesmans, 2000)."], "this_stack": {"electron_barrier_ev": null, "hole_barrier_ev": null, "r2scan_gap_at_one_k_point_ev": 0.274}, "mean_of_all_stacks": {"electron_barrier_ev": null, "hole_barrier_ev": null, "percent_with_a_gap": 30.0}, "partly_crystallised": false, "strongest_bragg_peak_of_the_cations": 0.172, "mean_atom_of_the_channel_faces": {"bonds_to_insulator_anions": 1.75, "bonds_to_insulator_cations": 0.125, "bonds_along_the_face": 0.0, "share_with_under_four_bonds": 0.312}, "largest_force_left_ev_angstrom": 0.029, "quench_ps": 13.8, "structure_from_learned_potential": {"lattice_angstrom": [[10.9, 0.0, 0.0], [0.0, 10.9, 0.0], [0.0, 0.0, 32.775]], "sites_fractional": [["Ga", 0.9588, 0.9662, 0.4119], ["Ga", 0.2411, 0.2182, 0.4168], ["Ga", 0.9973, 0.5091, 0.4154], ["Ga", 0.2384, 0.7301, 0.422], ["Ga", 0.5336, 0.0202, 0.4168], ["Ga", 0.7433, 0.2376, 0.4076], ["Ga", 0.5247, 0.5132, 0.4127], ["Ga", 0.7419, 0.7629, 0.4166], ["P", 0.1279, 0.3726, 0.3791], ["P", 0.3753, 0.1088, 0.3747], ["P", 0.1246, 0.8689, 0.3794], ["P", 0.3735, 0.6237, 0.3768], ["P", 0.6287, 0.3765, 0.3712], ["P", 0.8867, 0.1269, 0.3714], ["P", 0.6236, 0.8761, 0.3707], ["P", 0.8718, 0.6324, 0.3753], ["Ga", 0.0079, 0.2565, 0.3321], ["Ga", 0.2483, 0.9932, 0.3331], ["Ga", 0.0004, 0.7495, 0.3331], ["Ga", 0.2501, 0.4969, 0.3341], ["Ga", 0.4941, 0.2448, 0.3329], ["Ga", 0.7508, 0.9999, 0.3311], ["Ga", 0.4971, 0.7506, 0.3323], ["Ga", 0.7543, 0.5041, 0.3317], ["P", 0.125, 0.125, 0.291], ["P", 0.375, 0.375, 0.291], ["P", 0.125, 0.625, 0.291], ["P", 0.375, 0.875, 0.291], ["P", 0.625, 0.125, 0.291], ["P", 0.875, 0.375, 0.291], ["P", 0.625, 0.625, 0.291], ["P", 0.875, 0.875, 0.291], ["Ga", 0.0, 0.0, 0.2494], ["Ga", 0.25, 0.25, 0.2494], ["Ga", 0.0, 0.5, 0.2494], ["Ga", 0.25, 0.75, 0.2494], ["Ga", 0.5, 0.0, 0.2494], ["Ga", 0.75, 0.25, 0.2494], ["Ga", 0.5, 0.5, 0.2494], ["Ga", 0.75, 0.75, 0.2494], ["P", 0.125, 0.375, 0.2079], ["P", 0.375, 0.125, 0.2079], ["P", 0.125, 0.875, 0.2079], ["P", 0.375, 0.625, 0.2079], ["P", 0.625, 0.375, 0.2079], ["P", 0.875, 0.125, 0.2079], ["P", 0.625, 0.875, 0.2079], ["P", 0.875, 0.625, 0.2079], ["Ga", 0.0, 0.25, 0.1663], ["Ga", 0.25, 0.0, 0.1663], ["Ga", 0.0, 0.75, 0.1663], ["Ga", 0.25, 0.5, 0.1663], ["Ga", 0.5, 0.25, 0.1663], ["Ga", 0.75, 0.0, 0.1663], ["Ga", 0.5, 0.75, 0.1663], ["Ga", 0.75, 0.5, 0.1663], ["P", 0.125, 0.125, 0.1247], ["P", 0.375, 0.375, 0.1247], ["P", 0.125, 0.625, 0.1247], ["P", 0.375, 0.875, 0.1247], ["P", 0.625, 0.125, 0.1247], ["P", 0.875, 0.375, 0.1247], ["P", 0.625, 0.625, 0.1247], ["P", 0.875, 0.875, 0.1247], ["Ga", 0.0059, 0.9965, 0.0834], ["Ga", 0.2456, 0.2584, 0.0818], ["Ga", 0.9989, 0.5033, 0.0798], ["Ga", 0.2479, 0.753, 0.0844], ["Ga", 0.4885, 0.0134, 0.0852], ["Ga", 0.7501, 0.251, 0.0844], ["Ga", 0.5023, 0.493, 0.0837], ["Ga", 0.758, 0.7436, 0.084], ["P", 0.1237, 0.379, 0.0339], ["P", 0.3823, 0.1525, 0.0396], ["P", 0.135, 0.8802, 0.0388], ["P", 0.3675, 0.6177, 0.0462], ["P", 0.6297, 0.3718, 0.0399], ["P", 0.8834, 0.1311, 0.0443], ["P", 0.6132, 0.8719, 0.0511], ["P", 0.893, 0.6453, 0.0352], ["Ga", 0.9933, 0.2463, 0.9937], ["Ga", 0.2695, 0.0101, 0.0045], ["Ga", 0.0415, 0.7751, 0.9821], ["Ga", 0.2215, 0.5505, 0.999], ["Ga", 0.4978, 0.2899, 0.9881], ["Ga", 0.7423, 0.0007, 0.0196], ["Ga", 0.4993, 0.742, 0.0103], ["Ga", 0.7515, 0.5153, 0.0061], ["Si", 0.8762, 0.4548, 0.4982], ["Si", 0.6222, 0.1293, 0.6158], ["O", 0.5676, 0.6371, 0.9067], ["O", 0.0901, 0.6268, 0.879], ["O", 0.1107, 0.973, 0.5165], ["N", 0.2626, 0.8096, 0.8977], ["Si", 0.2313, 0.9504, 0.8676], ["N", 0.5804, 0.3267, 0.703], ["N", 0.9478, 0.0485, 0.6559], ["Si", 0.9172, 0.2587, 0.7174], ["O", 0.1461, 0.1181, 0.4509], ["N", 0.3669, 0.4536, 0.8138], ["N", 0.3412, 0.334, 0.7369], ["O", 0.8548, 0.6502, 0.8659], ["O", 0.0574, 0.137, 0.957], ["N", 0.4982, 0.0851, 0.6463], ["Si", 0.4703, 0.3436, 0.8284], ["Si", 0.178, 0.4624, 0.5248], ["N", 0.0707, 0.2332, 0.7025], ["N", 0.5663, 0.6606, 0.605], ["Si", 0.0384, 0.8744, 0.5456], ["Si", 0.3633, 0.1356, 0.9237], ["N", 0.6012, 0.7981, 0.7558], ["Si", 0.9719, 0.0117, 0.8428], ["N", 0.9602, 0.8972, 0.9524], ["O", 0.7416, 0.8017, 0.9211], ["N", 0.6206, 0.7034, 0.688], ["O", 0.9844, 0.4857, 0.8237], ["Si", 0.9576, 0.7447, 0.7507], ["Si", 0.8277, 0.7674, 0.8355], ["Si", 0.1823, 0.2586, 0.7382], ["N", 0.8344, 0.8974, 0.4445], ["O", 0.4314, 0.2829, 0.5205], ["Si", 0.2808, 0.8108, 0.5942], ["Si", 0.0895, 0.1506, 0.6574], ["O", 0.247, 0.6018, 0.7677], ["Si", 0.8105, 0.9245, 0.9365], ["Si", 0.7474, 0.9341, 0.5613], ["N", 0.09, 0.0174, 0.8807], ["O", 0.2571, 0.4059, 0.4867], ["O", 0.6984, 0.2368, 0.6372], ["O", 0.5093, 0.8685, 0.907], ["O", 0.2955, 0.6991, 0.6251], ["O", 0.9881, 0.5831, 0.7479], ["O", 0.2901, 0.2746, 0.9268], ["O", 0.7468, 0.5361, 0.5051], ["Si", 0.5631, 0.9516, 0.5128], ["O", 0.2282, 0.9276, 0.8181], ["N", 0.8548, 0.0511, 0.9081], ["N", 0.5133, 0.4562, 0.4668], ["Si", 0.5115, 0.6964, 0.7264], ["N", 0.2225, 0.6164, 0.521], ["O", 0.6384, 0.6372, 0.4412], ["O", 0.1414, 0.8308, 0.5787], ["Si", 0.582, 0.2394, 0.9014], ["Si", 0.8835, 0.0439, 0.6077], ["O", 0.5687, 0.1783, 0.573], ["N", 0.5075, 0.6447, 0.5176], ["Si", 0.9392, 0.2161, 0.5356], ["O", 0.716, 0.0189, 0.5162], ["Si", 0.2238, 0.7095, 0.7334], ["Si", 0.4824, 0.071, 0.8412], ["N", 0.4609, 0.4455, 0.9567], ["O", 0.3281, 0.7662, 0.4684], ["N", 0.3672, 0.7464, 0.7112], ["Si", 0.8539, 0.9933, 0.6995], ["Si", 0.3252, 0.645, 0.6705], ["N", 0.0998, 0.2193, 0.5325], ["N", 0.0897, 0.234, 0.6165], ["Si", 0.0071, 0.0312, 0.9259], ["N", 0.6921, 0.9727, 0.6934], ["Si", 0.6198, 0.7758, 0.8938], ["Si", 0.391, 0.1687, 0.7595], ["N", 0.8648, 0.8349, 0.7142], ["O", 0.3399, 0.932, 0.6125], ["N", 0.7363, 0.279, 0.902], ["Si", 0.5839, 0.5963, 0.6496], ["Si", 0.3697, 0.4029, 0.915], ["Si", 0.3989, 0.3566, 0.4793], ["O", 0.9256, 0.4501, 0.9003], ["O", 0.8559, 0.334, 0.5257], ["O", 0.0977, 0.6401, 0.4462], ["O", 0.6836, 0.4843, 0.6482], ["O", 0.888, 0.4264, 0.4493], ["Si", 0.9984, 0.4524, 0.7756], ["Si", 0.7246, 0.9954, 0.463], ["Si", 0.5591, 0.0584, 0.6943], ["Si", 0.3757, 0.8685, 0.9305], ["N", 0.9053, 0.9199, 0.5698], ["N", 0.0223, 0.5075, 0.5123], ["Si", 0.1816, 0.2513, 0.5782], ["Si", 0.5676, 0.8121, 0.8062], ["N", 0.4761, 0.3418, 0.8807], ["Si", 0.7012, 0.8198, 0.7133], ["Si", 0.3556, 0.692, 0.5102], ["O", 0.3756, 0.7794, 0.5541], ["Si", 0.8205, 0.3849, 0.9269], ["N", 0.4385, 0.5325, 0.6696], ["O", 0.383, 0.2685, 0.4408], ["O", 0.8897, 0.1621, 0.5774], ["N", 0.3572, 0.0574, 0.8761], ["N", 0.6695, 0.1228, 0.4392], ["Si", 0.4379, 0.1689, 0.5507], ["Si", 0.1564, 0.9755, 0.7761], ["Si", 0.0874, 0.1069, 0.4957], ["N", 0.8621, 0.1306, 0.8333], ["Si", 0.6083, 0.5668, 0.4862], ["O", 0.3934, 0.783, 0.9703], ["Si", 0.2739, 0.455, 0.7729], ["O", 0.9346, 0.1239, 0.4944], ["Si", 0.4699, 0.427, 0.711], ["N", 0.2364, 0.118, 0.7587], ["N", 0.4971, 0.5483, 0.747], ["Si", 0.2028, 0.6575, 0.9095], ["N", 0.8674, 0.114, 0.7336], ["N", 0.1187, 0.8218, 0.75], ["N", 0.5799, 0.918, 0.4635], ["N", 0.8614, 0.7453, 0.7884], ["O", 0.4955, 0.9416, 0.8168], ["N", 0.7269, 0.0149, 0.605], ["O", 0.8778, 0.3497, 0.9714], ["O", 0.6105, 0.629, 0.9877], ["N", 0.6184, 0.8508, 0.5488], ["Si", 0.9654, 0.5539, 0.8664], ["Si", 0.694, 0.3508, 0.6706], ["Si", 0.3442, 0.0735, 0.6286], ["N", 0.5083, 0.1808, 0.9431], ["N", 0.0248, 0.0406, 0.794], ["O", 0.9128, 0.8796, 0.8528], ["O", 0.7102, 0.9804, 0.9679], ["O", 0.5879, 0.436, 0.8158], ["N", 0.3206, 0.167, 0.5852], ["Si", 0.5757, 0.5499, 0.9463], ["N", 0.3168, 0.0075, 0.9508], ["N", 0.1391, 0.3815, 0.7691], ["O", 0.4843, 0.6853, 0.8149], ["Si", 0.4933, 0.544, 0.7986], ["O", 0.0087, 0.7619, 0.5141], ["N", 0.4785, 0.0749, 0.7342], ["Si", 0.5382, 0.7223, 0.5629], ["N", 0.1493, 0.653, 0.9603], ["O", 0.1887, 0.6269, 0.6916], ["Si", 0.9128, 0.1551, 0.7834], ["O", 0.2132, 0.3982, 0.5672], ["N", 0.6727, 0.7976, 0.8451], ["O", 0.4495, 0.0383, 0.5249], ["O", 0.2311, 0.0858, 0.6612], ["Si", 0.0835, 0.6449, 0.4974], ["O", 0.2922, 0.5301, 0.9057], ["N", 0.612, 0.1188, 0.868], ["O", 0.7172, 0.4851, 0.9463], ["N", 0.9173, 0.3128, 0.767], ["N", 0.4492, 0.1978, 0.8086], ["Si", 0.77, 0.1419, 0.8748], ["O", 0.8369, 0.3408, 0.6872]]}, "structure_after_r2scan": {"lattice_angstrom": [[10.9, 0.0, 0.0], [0.0, 10.9, 0.0], [0.0, 0.0, 32.775]], "sites_fractional": [["Ga", 0.9627, 0.9744, 0.4134], ["Ga", 0.2345, 0.2072, 0.4178], ["Ga", 0.9889, 0.499, 0.4147], ["Ga", 0.2315, 0.7294, 0.4214], ["Ga", 0.5384, 0.0332, 0.4168], ["Ga", 0.7583, 0.2587, 0.4154], ["Ga", 0.5175, 0.512, 0.4106], ["Ga", 0.73, 0.7726, 0.4199], ["P", 0.1275, 0.3686, 0.3798], ["P", 0.3742, 0.1092, 0.3741], ["P", 0.121, 0.8692, 0.3787], ["P", 0.3694, 0.6262, 0.3759], ["P", 0.6299, 0.3749, 0.372], ["P", 0.8824, 0.1324, 0.3729], ["P", 0.6218, 0.8814, 0.3703], ["P", 0.8645, 0.6323, 0.3773], ["Ga", 0.006, 0.2538, 0.3326], ["Ga", 0.247, 0.9917, 0.3331], ["Ga", 0.9972, 0.7464, 0.3342], ["Ga", 0.2487, 0.4963, 0.3342], ["Ga", 0.4956, 0.2461, 0.3335], ["Ga", 0.7531, 0.0032, 0.332], ["Ga", 0.4975, 0.7516, 0.3325], ["Ga", 0.7525, 0.5033, 0.3323], ["P", 0.125, 0.125, 0.291], ["P", 0.375, 0.375, 0.291], ["P", 0.125, 0.625, 0.291], ["P", 0.375, 0.875, 0.291], ["P", 0.625, 0.125, 0.291], ["P", 0.875, 0.375, 0.291], ["P", 0.625, 0.625, 0.291], ["P", 0.875, 0.875, 0.291], ["Ga", 0.0, 0.0, 0.2494], ["Ga", 0.25, 0.25, 0.2494], ["Ga", 0.0, 0.5, 0.2494], ["Ga", 0.25, 0.75, 0.2494], ["Ga", 0.5, 0.0, 0.2494], ["Ga", 0.75, 0.25, 0.2494], ["Ga", 0.5, 0.5, 0.2494], ["Ga", 0.75, 0.75, 0.2494], ["P", 0.125, 0.375, 0.2079], ["P", 0.375, 0.125, 0.2079], ["P", 0.125, 0.875, 0.2079], ["P", 0.375, 0.625, 0.2079], ["P", 0.625, 0.375, 0.2079], ["P", 0.875, 0.125, 0.2079], ["P", 0.625, 0.875, 0.2079], ["P", 0.875, 0.625, 0.2079], ["Ga", 0.0, 0.25, 0.1663], ["Ga", 0.25, 0.0, 0.1663], ["Ga", 0.0, 0.75, 0.1663], ["Ga", 0.25, 0.5, 0.1663], ["Ga", 0.5, 0.25, 0.1663], ["Ga", 0.75, 0.0, 0.1663], ["Ga", 0.5, 0.75, 0.1663], ["Ga", 0.75, 0.5, 0.1663], ["P", 0.125, 0.125, 0.1247], ["P", 0.375, 0.375, 0.1247], ["P", 0.125, 0.625, 0.1247], ["P", 0.375, 0.875, 0.1247], ["P", 0.625, 0.125, 0.1247], ["P", 0.875, 0.375, 0.1247], ["P", 0.625, 0.625, 0.1247], ["P", 0.875, 0.875, 0.1247], ["Ga", 0.0059, 0.9957, 0.083], ["Ga", 0.2452, 0.2581, 0.0811], ["Ga", 0.999, 0.5023, 0.0788], ["Ga", 0.248, 0.7523, 0.0838], ["Ga", 0.4886, 0.0126, 0.0846], ["Ga", 0.7502, 0.2505, 0.0838], ["Ga", 0.5016, 0.4928, 0.0832], ["Ga", 0.7569, 0.744, 0.0835], ["P", 0.1227, 0.3768, 0.033], ["P", 0.3801, 0.149, 0.0389], ["P", 0.1314, 0.8759, 0.0384], ["P", 0.3667, 0.6167, 0.0456], ["P", 0.6271, 0.3692, 0.0394], ["P", 0.8832, 0.1296, 0.0438], ["P", 0.6119, 0.8702, 0.0505], ["P", 0.8898, 0.6432, 0.0345], ["Ga", 0.9923, 0.2416, 0.9923], ["Ga", 0.2638, 0.0066, 0.0032], ["Ga", 0.0357, 0.7686, 0.9813], ["Ga", 0.2238, 0.5467, 0.9971], ["Ga", 0.4931, 0.2847, 0.9873], ["Ga", 0.7419, 0.9999, 0.0183], ["Ga", 0.4974, 0.7417, 0.0089], ["Ga", 0.7459, 0.5149, 0.0054], ["Si", 0.8623, 0.4372, 0.4945], ["Si", 0.6114, 0.1177, 0.6165], ["O", 0.5622, 0.6302, 0.9064], ["O", 0.0832, 0.6205, 0.8786], ["O", 0.0915, 0.9545, 0.5122], ["N", 0.256, 0.8043, 0.8972], ["Si", 0.2249, 0.9457, 0.8667], ["N", 0.5696, 0.3215, 0.7027], ["N", 0.9374, 0.0397, 0.6554], ["Si", 0.907, 0.25, 0.7169], ["O", 0.1239, 0.1039, 0.4477], ["N", 0.3561, 0.4469, 0.813], ["N", 0.3306, 0.3253, 0.7364], ["O", 0.847, 0.6429, 0.8656], ["O", 0.0565, 0.1272, 0.9575], ["N", 0.4856, 0.0739, 0.6461], ["Si", 0.4611, 0.3385, 0.8277], ["Si", 0.167, 0.4487, 0.5201], ["N", 0.0601, 0.2266, 0.701], ["N", 0.5564, 0.6528, 0.6038], ["Si", 0.023, 0.8592, 0.5441], ["Si", 0.3584, 0.13, 0.9228], ["N", 0.5931, 0.7885, 0.7549], ["Si", 0.9652, 0.0029, 0.8422], ["N", 0.9532, 0.8922, 0.9527], ["O", 0.7354, 0.7956, 0.9205], ["N", 0.6109, 0.6933, 0.687], ["O", 0.977, 0.4775, 0.8234], ["Si", 0.9481, 0.7383, 0.7503], ["Si", 0.8209, 0.7612, 0.8352], ["Si", 0.171, 0.2513, 0.7374], ["N", 0.8339, 0.9034, 0.4441], ["O", 0.4271, 0.2835, 0.5221], ["Si", 0.2681, 0.8019, 0.5933], ["Si", 0.0775, 0.1421, 0.6564], ["O", 0.2365, 0.5953, 0.7669], ["Si", 0.8039, 0.9182, 0.9362], ["Si", 0.735, 0.9236, 0.5616], ["N", 0.0831, 0.0111, 0.8803], ["O", 0.2487, 0.3911, 0.4829], ["O", 0.6878, 0.2244, 0.638], ["O", 0.5032, 0.8609, 0.9068], ["O", 0.2838, 0.6916, 0.6244], ["O", 0.9751, 0.5759, 0.7479], ["O", 0.2847, 0.2688, 0.9272], ["O", 0.7373, 0.5225, 0.5002], ["Si", 0.5571, 0.9485, 0.5109], ["O", 0.2204, 0.9225, 0.8174], ["N", 0.8479, 0.0472, 0.9092], ["N", 0.5019, 0.4481, 0.4639], ["Si", 0.5017, 0.6887, 0.7257], ["N", 0.2102, 0.6025, 0.5174], ["O", 0.627, 0.6354, 0.4404], ["O", 0.1302, 0.8192, 0.5761], ["Si", 0.5761, 0.2346, 0.9004], ["Si", 0.8724, 0.0326, 0.6076], ["O", 0.5603, 0.1671, 0.5733], ["N", 0.4966, 0.6351, 0.5163], ["Si", 0.9272, 0.2031, 0.535], ["O", 0.7079, 0.0148, 0.5173], ["Si", 0.2143, 0.7032, 0.7327], ["Si", 0.4761, 0.0659, 0.8398], ["N", 0.4547, 0.4409, 0.9568], ["O", 0.3181, 0.761, 0.4684], ["N", 0.3574, 0.739, 0.7102], ["Si", 0.8431, 0.9834, 0.6991], ["Si", 0.3144, 0.6377, 0.67], ["N", 0.0873, 0.2014, 0.5306], ["N", 0.0776, 0.2219, 0.6145], ["Si", 0.0011, 0.0251, 0.9255], ["N", 0.6812, 0.9625, 0.693], ["Si", 0.6138, 0.7691, 0.8929], ["Si", 0.3806, 0.1634, 0.7587], ["N", 0.8556, 0.8251, 0.7128], ["O", 0.3266, 0.9249, 0.61], ["N", 0.7305, 0.2737, 0.9013], ["Si", 0.5733, 0.587, 0.6486], ["Si", 0.3638, 0.3967, 0.9148], ["Si", 0.3934, 0.3446, 0.4789], ["O", 0.9208, 0.4452, 0.9006], ["O", 0.8459, 0.3223, 0.5243], ["O", 0.0885, 0.6391, 0.4431], ["O", 0.6714, 0.4733, 0.6462], ["O", 0.8669, 0.3944, 0.4448], ["Si", 0.9874, 0.4449, 0.775], ["Si", 0.7281, 0.0044, 0.4644], ["Si", 0.5463, 0.0446, 0.6943], ["Si", 0.3692, 0.8631, 0.9297], ["N", 0.8928, 0.9077, 0.5689], ["N", 0.0116, 0.4915, 0.503], ["Si", 0.17, 0.2387, 0.5766], ["Si", 0.5598, 0.8047, 0.8054], ["N", 0.4684, 0.3358, 0.8802], ["Si", 0.6928, 0.8091, 0.7124], ["Si", 0.3441, 0.6815, 0.5093], ["O", 0.3625, 0.7673, 0.5531], ["Si", 0.8154, 0.3784, 0.9265], ["N", 0.4273, 0.525, 0.6683], ["O", 0.3776, 0.2418, 0.4443], ["O", 0.8768, 0.1501, 0.5765], ["N", 0.3517, 0.0517, 0.8754], ["N", 0.6737, 0.1326, 0.4406], ["Si", 0.4308, 0.1634, 0.5504], ["Si", 0.1478, 0.9683, 0.775], ["Si", 0.0708, 0.0912, 0.4941], ["N", 0.8559, 0.1221, 0.8334], ["Si", 0.5959, 0.5586, 0.4843], ["O", 0.3862, 0.7807, 0.9705], ["Si", 0.2631, 0.4482, 0.7719], ["O", 0.9178, 0.1135, 0.4926], ["Si", 0.4597, 0.4209, 0.7103], ["N", 0.226, 0.1112, 0.7577], ["N", 0.4847, 0.5415, 0.7463], ["Si", 0.196, 0.6525, 0.9086], ["N", 0.8583, 0.1045, 0.7331], ["N", 0.11, 0.8157, 0.7492], ["N", 0.5834, 0.9224, 0.4612], ["N", 0.8553, 0.7454, 0.7883], ["O", 0.4893, 0.9352, 0.8164], ["N", 0.7158, 0.003, 0.6052], ["O", 0.8739, 0.3412, 0.9707], ["O", 0.606, 0.6243, 0.9872], ["N", 0.6058, 0.8433, 0.5466], ["Si", 0.9582, 0.5476, 0.8657], ["Si", 0.683, 0.3421, 0.6703], ["Si", 0.3326, 0.0649, 0.6277], ["N", 0.5036, 0.1757, 0.9425], ["N", 0.0158, 0.0315, 0.7934], ["O", 0.904, 0.8731, 0.8543], ["O", 0.7018, 0.9692, 0.968], ["O", 0.5776, 0.4321, 0.8153], ["N", 0.311, 0.1591, 0.5838], ["Si", 0.5705, 0.5439, 0.9458], ["N", 0.3123, 0.0024, 0.95], ["N", 0.1281, 0.3761, 0.7674], ["O", 0.4741, 0.6798, 0.8143], ["Si", 0.4817, 0.5385, 0.7979], ["O", 0.9927, 0.744, 0.5134], ["N", 0.4687, 0.0673, 0.7344], ["Si", 0.5265, 0.7141, 0.5618], ["N", 0.1453, 0.6489, 0.9599], ["O", 0.1778, 0.6203, 0.691], ["Si", 0.9035, 0.1457, 0.7828], ["O", 0.1958, 0.3852, 0.563], ["N", 0.665, 0.7898, 0.8444], ["O", 0.4433, 0.0371, 0.5217], ["O", 0.2191, 0.0771, 0.6599], ["Si", 0.0721, 0.6347, 0.494], ["O", 0.2851, 0.5235, 0.9061], ["N", 0.6057, 0.1142, 0.8671], ["O", 0.7115, 0.4777, 0.9465], ["N", 0.9077, 0.3033, 0.7666], ["N", 0.4412, 0.1925, 0.8079], ["Si", 0.7637, 0.1356, 0.8745], ["O", 0.8258, 0.3318, 0.6868]]}, "definitions": "The barrier for holes is the channel's valence edge less the insulator's, and that for electrons is the insulator's conduction edge less the channel's. By our own rule, the glass's valence edge passes over one filled level for every 20 anions, which in oxides usually puts it 0.2 to 0.7 eV under the highest, and with nitrogen can put it further. Its conduction edge passes over up to as many empty levels that are spread over fewer than ten atoms.", "notes_on_the_results": {"why_null": "Most of this design's stacks have no gap, so charge can cross their interfaces and pin the line-up. The mean barriers are left null, as are those of each stack with no gap."}, "run_times": ["r²SCAN and HSE06 on the channel's crystal in our DFT code (8 atoms): 15 s on 16 vCPUs (AMD EPYC).", "melt, quench and vibrations of the glass with PET-MAD, 6 runs (125 atoms): 1,807 to 3,124 s each on 4 vCPUs (AMD EPYC).", "r²SCAN relaxation of the glass in our DFT code, 5 runs (125 atoms): 89 to 434 s each on 16 vCPUs (AMD EPYC).", "levels of the glass in our DFT code, once with HSE06 and twice with dielectric-dependent PBE0, 5 runs (125 atoms): 281 to 481 s each on 16 vCPUs (AMD EPYC, Intel Xeon).", "r²SCAN relaxation of the glass in our DFT code, with no result: 279 s on 16 vCPUs (AMD EPYC).", "melt and quench of the insulator on the channel with PET-MAD, 10 runs (243 atoms): 512 to 3,422 s each on 16 vCPUs (AMD EPYC, Intel Xeon).", "r²SCAN relaxation of the stack in our DFT code, 10 runs (243 atoms): 163 to 437 s each on 16 vCPUs (AMD EPYC, Intel Xeon)."]}